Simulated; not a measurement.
{"formula": "Pu2Ni2Sn", "space_group": "P4/mbm", "property": "orbital make-up of the electronic states", "method": {"name": "r²SCAN, with Löwdin's projections of the states", "program": "our DFT code", "known_error": "In our tests on 61 crystals, our DFT code and VASP agreed within 0.05 eV on a centre and 1 point on a share nine times in ten, but another choice of orbitals often changes a share by 10 to 60% of itself, and typically moves a centre by 0.1 eV, or by 0.3 for an early metal's d and 0.7 for a metal's p."}, "notes": ["Our DFT code projects the states on free atoms' orbitals, made orthogonal by Löwdin's method, and our own script averages over energy, so counts and shares are approximate.", "A shell's centre is the mean energy of the middle 80% of its filled states, over all its element's atoms, and its marks are the means around their 10% and 90% points. Its count includes its share of the bonds, so a formally empty shell has one too.", "Energies are from the Fermi level, and states are counted down to −12 eV, or −17 for Pu 6d, Sn 5s and Sn 5p. A shell may have gaps between its marks, so its centre is a mean and needn't be a level. Weight in a distant band can pull a mark far out, and the centre too.", "In reality the 5f states of Pu are much changed by spin–orbit coupling and by correlation, which are left out, so their figures are only a rough guide.", "Densities of states are of both spins, and are converged to about 5%, except beside narrow peaks and in dips. Those at the Fermi level are averaged over about 0.1 eV, so beside a steep edge they take in its tail.", "The rest of the states lies in shells that aren't named, such as most elements' outer s, or in no orbital, as between the atoms. Most metals' empty p shells aren't projected on, so their neighbours' counts and shares take in part of that weight.", "The d shell of Pu is wide enough to take in part of the neighbours' states, so its weight in the filled states and at the Fermi level can be too high.", "These states are calculated without spin–orbit coupling, which would split Sn 5p.", "The remaining notes are on the crystal's structure and ground state.", "A partly filled 5f shell has several states in r²SCAN, and a calculation can end in one that is up to 0.1 eV per atom above the lowest, with another gap and another ranking of the magnetic orders. In our tests, r²SCAN's volumes for metals with moments on plutonium ran from 6% too small to 10% too large.", "The ground state's moments on plutonium are the spins alone, without the orbital moments that spin–orbit coupling brings. The real moments on plutonium, and their order, may be quite different, and in many such metals they vanish.", "DFT can miss strong correlation in the 5f bands of plutonium, so the real states at the Fermi level may be quite different.", "r²SCAN can give a metal moments that are too large, or that the real one lacks, and can choose the wrong order."], "caution": "The crystal's structure or ground state is in some doubt; see the notes after the results.", "values": {"filled_shells": {"Pu 6d": {"electrons_per_atom": 2.7, "centre_eV": -2.69, "lower_mark_eV": -6.0, "upper_mark_eV": -0.6}, "Pu 5f": {"electrons_per_atom": 5.3, "centre_eV": -1.27, "lower_mark_eV": -2.3, "upper_mark_eV": -0.3}, "Ni 3d": {"electrons_per_atom": 8.8, "centre_eV": -2.06, "lower_mark_eV": -3.0, "upper_mark_eV": -1.1}, "Sn 5s": {"electrons_per_atom": 1.2, "centre_eV": -7.71, "lower_mark_eV": -8.7, "upper_mark_eV": -4.0}, "Sn 5p": {"electrons_per_atom": 2.4, "centre_eV": -2.76, "lower_mark_eV": -4.6, "upper_mark_eV": -0.7}}, "states_at_the_fermi_level_per_eV_per_atom": 1.31, "mean_states_per_eV_per_atom_in_ranges_from_the_fermi_level": {"−1.5 to 0 eV": 1.8, "−0.3 to 0 eV": 1.11, "0 to 0.3 eV": 1.8, "0 to 1.5 eV": 1.05}, "shares_at_the_fermi_level_percent": {"Pu 5f": 66, "Ni 3d": 13, "Pu 6d": 13, "Sn 5p": 4, "the rest": 4}, "states_at_the_fermi_level_per_eV_per_atom_of_its_element": {"Pu 6d": 0.42, "Pu 5f": 2.15, "Ni 3d": 0.43, "Sn 5s": 0.019, "Sn 5p": 0.28}}, "structure": {"cell": {"a": 7.341, "c": 3.679}, "sites": [["Pu", "4g", 0.1785, 0.6785, 0], ["Ni", "4h", 0.3787, 0.8787, 0.5], ["Sn", "2b", 0, 0, 0.5]], "relaxed_in": "r²SCAN", "starting_structure": "a calculated one from the Materials Project"}, "ground_state": {"method": "r²SCAN", "program": "our DFT code", "energy_above_hull_meV_per_atom": 33, "magnetic_order": "antiferromagnetic"}, "notes_on_the_results": {"notes": ["Within 1.5 eV of the Fermi level the density of states, per eV and atom and averaged over about 0.1 eV, is highest (3.19) at −1.45 eV. Within 1.5 eV of the Fermi level it is lowest (0.51) at +0.85 eV.", "The remaining notes are on the crystal's structure and ground state.", "Learned potentials relaxed some other structures of this formula and put them higher, and DFT didn't calculate them, so one may still be lower.", "In its magnetic order, a distortion shifts atoms by up to 0.03 Å, which is averaged out in the structure that is given."]}, "run_times": {"this_property": ["Our DFT code, r²SCAN single point with density of states (20 atoms, 6×6×6 k-mesh, 11×11×11 k-mesh for the density of states, spin-polarised): 3.8 min on 16 vCPUs (AMD EPYC)."]}}